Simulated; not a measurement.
{"formula": "YCl3", "space_group": "C2/m", "property": "relaxed structure and ground state", "method": {"name": "r²SCAN+rVV10", "program": "dft", "in_general": "The crystal is relaxed with density functional theory in a plane-wave PAW code, using r²SCAN+rVV10, with spin. That is r²SCAN, a meta-GGA functional, with the nonlocal rVV10 term for dispersion forces. DFT starts from a learned potential's guess (PET-MAD or PET-OMat) where that lies near the starting structure, and from the starting structure too where the guess goes far. A few collinear magnetic orders are tried wherever a moment survives, and the relaxation keeps the starting symmetry unless such an order lowers it. All this is at 0 K, for perfectly ordered crystals, without zero-point energy, spin–orbit coupling or a Hubbard U."}, "structure": {"cell": {"a": 6.855, "b": 11.826, "c": 6.332, "beta": 110.98}, "sites": [["Y", "4g", 0, 0.1663, 0], ["Cl", "4i", 0.22, 0, 0.2527], ["Cl", "8j", 0.2408, 0.178, 0.755]], "relaxed_in": "r²SCAN+rVV10", "starting_structure": "a measured one from the Crystallography Open Database", "before_relaxation": {"space_group": "C2/m", "cell": {"a": 6.92, "b": 11.94, "c": 6.44, "beta": 111}, "sites": [["Y", "4g", 0, 0.166, 0], ["Cl", "4i", 0.211, 0, 0.247], ["Cl", "8j", 0.229, 0.179, 0.76]]}}, "values": {"volume_Å3_per_atom": 29.96, "density_g_per_cm3": 2.71, "formation_energy_eV_per_atom": -2.677, "cohesive_energy_eV_per_atom": 4.75, "band_gap_eV": 5.02, "least_direct_gap_eV": 5.12, "magnetic_order": "none"}, "measured": ["Measured at an unlisted temperature: a = 6.920 Å, b = 11.940 Å, c = 6.440 Å and β = 111.00° (Templeton and Carter, Journal of Physical Chemistry 58, 940, 1954; COD 1528118). The relaxed volume is 3.5% smaller. In the measured cell, the relaxed fractional coordinates put every atom within 0.10 Å of its measured place."], "notes_on_the_results": {"notes": ["Relaxed YCl₃: space group C2/m, 8 atoms in the primitive cell, 29.96 Å³ per atom, 2.71 g/cm³", "Neighbours: Y has 6 Cl at 2.64 Å [YCl₆ octahedron, angles 83 to 93°]. Cl1 has 2 Y at 2.64 Å (96° apart). Cl2 has 2 Y at 2.64 Å (97° apart). The shortest Y–Y distance is 3.93 Å.", "The strongest bonds, judged by their lengths, form layers, and the shortest contact between those is Cl–Cl at 3.69 Å.", "Formation energy: −2.677 eV per atom, from hcp Y (space group P6_3/mmc, ferromagnetic in r²SCAN+rVV10, unlike the real metal; the moments lower it by about 40 meV per atom) and Cl₂ molecules.", "Cohesive energy: 4.75 eV per atom, from free atoms. The elements' own are Y 4.34, Cl 1.31. The calculated values leave out spin–orbit coupling, which lowers the cohesive energy of this crystal by 0.04 eV per atom, to 4.71. That estimate has only the changes in the elements' own cohesive energies.", "Magnetism: no moments survive from a start with parallel spins.", "Band gap (r²SCAN+rVV10): 5.02 eV, indirect, from Γ to the zone-boundary point k = (0, 1, 0). The least direct gap is 5.12 eV, at the zone-boundary point k = (0, 1, 0). Here k is in the reciprocal axes of the conventional cell."]}, "run_times": {"this_calculation": ["r²SCAN+rVV10 single point (8 atoms, 36 k-points, spin-polarised): 12 s on 4 vCPUs (AMD EPYC).", "r²SCAN+rVV10 relaxation (8 atoms, 36 k-points, 6 steps): 13 s on 4 vCPUs (AMD EPYC).", "r²SCAN+rVV10 relaxation (8 atoms, 180 k-points, 2 steps): 14 s on 16 vCPUs (Intel Xeon).", "r²SCAN+rVV10 single point with band energies (8 atoms, 36 k-points, bands at 97 k-points): 8 s on 16 vCPUs (Intel Xeon).", "r²SCAN+rVV10 single point with band energies (8 atoms, 36 k-points, bands at 10 k-points): 5 s on 4 vCPUs (AMD EPYC).", "Together these used 7.9 vCPU-minutes."]}}